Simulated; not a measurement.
{"formula": "Gd2TiO5", "space_group": "Pnma", "property": "Raman spectrum", "method": {"name": "harmonic modes at Γ, from force constants by displacements in r²SCAN, and Raman tensors by perturbation theory in PBEsol, with Placzek's formula for a powder's areas at 532 nm and 300 K, off resonance", "program": "The DFT code, with our own scripts for the modes, their symmetries and their areas", "known_error": "In our tests on 11 magnets with a gap, ten of them with a U, half of 62 measured Raman lines were met within 1.2%, and nine in ten within 3.8%."}, "notes": ["Strongest means of largest area. Widths aren't calculated, and a narrow line may stand taller.", "At third order the DFT code takes a magnet only in a GGA without a U, whose gap is usually far too narrow, and the response may then be several times too large. So the lines' areas, the permittivity and any longitudinal frequency are unsettled, and nothing that rests on them counts as a value.", "Scattering by magnons is left out.", "The remaining notes are on the crystal's structure and ground state.", "In a wide-gap oxide of Ti, V, Nb, Ta, Mo or W, the gap in r²SCAN is typically 0 to 15% below the measured edge of absorption, by our tests.", "r²SCAN can choose the wrong magnetic order, or give one to a crystal that really has none."], "caution": "Some of these results are doubtful; see the notes after them.", "structure": {"cell": {"a": 10.486, "b": 3.744, "c": 11.336}, "sites": [["Gd", "4c", 0.1117, 0.25, 0.2222], ["Gd", "4c", 0.1368, 0.25, 0.5562], ["Ti", "4c", 0.177, 0.25, 0.8792], ["O", "4c", 0.0122, 0.25, 0.8447], ["O", "4c", 0.224, 0.25, 0.0405], ["O", "4c", 0.2601, 0.25, 0.73], ["O", "4c", 0.2651, 0.25, 0.3819], ["O", "4c", 0.4932, 0.25, 0.1046]], "relaxed_in": "r²SCAN", "starting_structure": "a calculated one from the Materials Project"}, "values": {"lines_allowed_by_symmetry": 48, "strongest_line_cm-1": null, "strongest_line_percent_of_area": null, "strongest_line_efficiency_1e-9_per_cm_per_sr": null, "total_efficiency_1e-9_per_cm_per_sr": null, "lines": [{"frequency_cm-1": 72, "symmetry": "Ag", "area_percent_of_strongest": null, "kinetic_energy_and_motion": "Gd 64%, Ti 18%, O 17%"}, {"frequency_cm-1": 73, "symmetry": "B2g", "area_percent_of_strongest": null, "kinetic_energy_and_motion": "Gd 73%, O 20%"}, {"frequency_cm-1": 77, "symmetry": "Ag", "area_percent_of_strongest": null, "kinetic_energy_and_motion": "Gd 81%"}, {"frequency_cm-1": 84, "symmetry": "B3g", "area_percent_of_strongest": null, "kinetic_energy_and_motion": "Gd 86%"}, {"frequency_cm-1": 86, "symmetry": "B1g", "area_percent_of_strongest": null, "kinetic_energy_and_motion": "Gd 75%"}, {"frequency_cm-1": 105, "symmetry": "Ag", "area_percent_of_strongest": null, "kinetic_energy_and_motion": "Gd 91%"}, {"frequency_cm-1": 105, "symmetry": "B1g", "area_percent_of_strongest": null, "kinetic_energy_and_motion": "Gd 95%"}, {"frequency_cm-1": 110, "symmetry": "B3g", "area_percent_of_strongest": null, "kinetic_energy_and_motion": "Gd 92%"}, {"frequency_cm-1": 126, "symmetry": "B2g", "area_percent_of_strongest": null, "kinetic_energy_and_motion": "Gd 90%"}, {"frequency_cm-1": 141, "symmetry": "B2g", "area_percent_of_strongest": null, "kinetic_energy_and_motion": "Gd 76%, O 16%"}, {"frequency_cm-1": 156, "symmetry": "B2g", "area_percent_of_strongest": null, "kinetic_energy_and_motion": "Gd 87%"}, {"frequency_cm-1": 158, "symmetry": "B3g", "area_percent_of_strongest": null, "kinetic_energy_and_motion": "Ti 76%"}, {"frequency_cm-1": 164, "symmetry": "Ag", "area_percent_of_strongest": null, "kinetic_energy_and_motion": "O 48%, Gd 40%"}, {"frequency_cm-1": 170, "symmetry": "B1g", "area_percent_of_strongest": null, "kinetic_energy_and_motion": "Ti 68%, Gd 25%"}, {"frequency_cm-1": 188, "symmetry": "Ag", "area_percent_of_strongest": null, "kinetic_energy_and_motion": "Gd 64%, O 26%"}, {"frequency_cm-1": 209, "symmetry": "B2g", "area_percent_of_strongest": null, "kinetic_energy_and_motion": "Gd 46%, O 40%"}, {"frequency_cm-1": 227, "symmetry": "B2g", "area_percent_of_strongest": null, "kinetic_energy_and_motion": "O 68%, Ti 22%"}, {"frequency_cm-1": 230, "symmetry": "Ag", "area_percent_of_strongest": null, "kinetic_energy_and_motion": "O 63%, Gd 20%, Ti 17%"}, {"frequency_cm-1": 240, "symmetry": "Ag", "area_percent_of_strongest": null, "kinetic_energy_and_motion": "O 64%, Gd 19%, Ti 17%"}, {"frequency_cm-1": 255, "symmetry": "B2g", "area_percent_of_strongest": null, "kinetic_energy_and_motion": "O 66%, Ti 34%"}, {"frequency_cm-1": 256, "symmetry": "Ag", "area_percent_of_strongest": null, "kinetic_energy_and_motion": "O 77%, Gd 16%"}, {"frequency_cm-1": 280, "symmetry": "B2g", "area_percent_of_strongest": null, "kinetic_energy_and_motion": "O 74%, Ti 22%"}, {"frequency_cm-1": 286, "symmetry": "B3g", "area_percent_of_strongest": null, "kinetic_energy_and_motion": "O 91%"}, {"frequency_cm-1": 294, "symmetry": "B1g", "area_percent_of_strongest": null, "kinetic_energy_and_motion": "O 98%"}, {"frequency_cm-1": 309, "symmetry": "B3g", "area_percent_of_strongest": null, "kinetic_energy_and_motion": "O 94%"}, {"frequency_cm-1": 326, "symmetry": "B1g", "area_percent_of_strongest": null, "kinetic_energy_and_motion": "O 91%"}, {"frequency_cm-1": 347, "symmetry": "B3g", "area_percent_of_strongest": null, "kinetic_energy_and_motion": "O 92%"}, {"frequency_cm-1": 356, "symmetry": "B1g", "area_percent_of_strongest": null, "kinetic_energy_and_motion": "O 94%"}, {"frequency_cm-1": 369, "symmetry": "Ag", "area_percent_of_strongest": null, "kinetic_energy_and_motion": "O 98%"}, {"frequency_cm-1": 370, "symmetry": "B2g", "area_percent_of_strongest": null, "kinetic_energy_and_motion": "O 100%"}, {"frequency_cm-1": 377, "symmetry": "B2g", "area_percent_of_strongest": null, "kinetic_energy_and_motion": "O 83%"}, {"frequency_cm-1": 379, "symmetry": "Ag", "area_percent_of_strongest": null, "kinetic_energy_and_motion": "O 98%"}, {"frequency_cm-1": 420, "symmetry": "B1g", "area_percent_of_strongest": null, "kinetic_energy_and_motion": "O 98%"}, {"frequency_cm-1": 440, "symmetry": "B2g", "area_percent_of_strongest": null, "kinetic_energy_and_motion": "O 85%"}, {"frequency_cm-1": 449, "symmetry": "Ag", "area_percent_of_strongest": null, "kinetic_energy_and_motion": "O 71%, Ti 29%"}, {"frequency_cm-1": 455, "symmetry": "B3g", "area_percent_of_strongest": null, "kinetic_energy_and_motion": "O 99%"}, {"frequency_cm-1": 455, "symmetry": "Ag", "area_percent_of_strongest": null, "kinetic_energy_and_motion": "O 90%"}, {"frequency_cm-1": 468, "symmetry": "B2g", "area_percent_of_strongest": null, "kinetic_energy_and_motion": "O 95%"}, {"frequency_cm-1": 499, "symmetry": "Ag", "area_percent_of_strongest": null, "kinetic_energy_and_motion": "O 87%"}, {"frequency_cm-1": 502, "symmetry": "B2g", "area_percent_of_strongest": null, "kinetic_energy_and_motion": "O 96%"}, {"frequency_cm-1": 555, "symmetry": "Ag", "area_percent_of_strongest": null, "kinetic_energy_and_motion": "O 79%, Ti 21%; stretches Ti–O"}, {"frequency_cm-1": 580, "symmetry": "B3g", "area_percent_of_strongest": null, "kinetic_energy_and_motion": "O 98%; stretches Ti–O"}, {"frequency_cm-1": 586, "symmetry": "B1g", "area_percent_of_strongest": null, "kinetic_energy_and_motion": "O 98%; stretches Ti–O"}, {"frequency_cm-1": 656, "symmetry": "B2g", "area_percent_of_strongest": null, "kinetic_energy_and_motion": "O 84%; stretches Ti–O"}, {"frequency_cm-1": 658, "symmetry": "Ag", "area_percent_of_strongest": null, "kinetic_energy_and_motion": "O 81%, Ti 19%; stretches Ti–O"}, {"frequency_cm-1": 697, "symmetry": "B2g", "area_percent_of_strongest": null, "kinetic_energy_and_motion": "O 79%, Ti 20%; stretches Ti–O"}, {"frequency_cm-1": 791, "symmetry": "Ag", "area_percent_of_strongest": null, "kinetic_energy_and_motion": "O 82%, Ti 18%; stretches Ti–O"}, {"frequency_cm-1": 830, "symmetry": "B2g", "area_percent_of_strongest": null, "kinetic_energy_and_motion": "O 77%, Ti 23%; stretches Ti–O"}], "optical_modes_by_where_symmetry_allows_them": {"Raman": "16Ag + 8B1g + 16B2g + 8B3g", "infrared": "15B1u + 7B2u + 15B3u", "neither Raman nor infrared": "8Au"}, "mean_electronic_permittivity_in_PBEsol": null}, "ground_state": {"method": "r²SCAN", "program": "dft", "energy_above_hull_meV_per_atom": 0, "magnetic_order": "antiferromagnetic", "kind_of_order_is_decided_in_this_method": false}, "notes_on_the_results": {"notes": ["By the unsettled areas, the line of largest area, at 791 cm⁻¹ and of symmetry Ag, has an efficiency of 268 × 10⁻⁹ per cm and steradian, and 16% of the area of all the lines. Together, they have 1679 in the same unit.", "A separate calculation of its harmonic spectrum, by frozen waves, found no imaginary mode at its own wavevectors.", "The remaining notes are on the crystal's structure and ground state.", "Learned potentials relaxed some other structures of this formula and put them higher, and DFT didn't calculate them, so one may still be lower.", "The magnetic order is undecided, since the lowest states are too close to rank with confidence.", "The gap depends on the order: in r²SCAN and on the same k-points, another state, with a net moment of 3.5 μB per formula unit, has a gap that is 0.05 eV narrower."]}, "run_times": {"this_property": ["r²SCAN finite-difference Γ-point phonons with their ground state (32 atoms, 24 k-points, spin-polarised): 23 min on 16 vCPUs (AMD EPYC).", "PBEsol single point (32 atoms, 24 k-points, spin-polarised): 50 s on 4 vCPUs (AMD EPYC).", "PBEsol single point (32 atoms, 90 k-points, spin-polarised): 49 s on 16 vCPUs (AMD EPYC).", "PBEsol DFPT Raman tensors and χ⁽²⁾ with their ground state (32 atoms, 6 k-points, 72-point k-mesh for the field's response in a reduced basis, spin-polarised): 54 min on 32 vCPUs (AMD EPYC).", "PBEsol single point with band energies, 3 runs (32 atoms, 90 k-points, spin-polarised): from 62 s (bands at 20 k-points) to 93 s (bands at 63 k-points) on 16 vCPUs (AMD EPYC), summing to 3.7 min.", "Together these used 36 vCPU-hours."]}}